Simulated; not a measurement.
{"formula": "CuCl", "space_group": "F-43m", "property": "the optical frequencies, with the atoms that move in each", "method": {"name": "lattice dynamics at Γ, starting from the crystal as relaxed in r²SCAN0", "program": "our DFT code", "run_in": "r²SCAN0", "as_run": ["Our DFT code calculated the vibrations at Γ by perturbation theory in r²SCAN0, for the relaxed crystal."], "in_general": "The harmonic frequencies at the zone centre of the primitive cell are calculated in the ground state's own method and magnetic order, for a metal or an insulator. They leave out the longitudinal shift, anharmonicity and the rest of the zone, so they can't show that a crystal is stable. Against 15 or more crystals' measurements, r²SCAN's and HSE06's highest frequency was typically 2 or 3% off, more if soft. Our DFT code gives the force constants, or VASP the forces on displaced atoms, from which our own scripts take them. The scripts impose the crystal's symmetry and the acoustic sum rule, and find the modes."}, "notes": ["Our DFT code calculated the vibrations at Γ by perturbation theory in r²SCAN0, for the relaxed crystal."], "values": {"lowest_optical_vibration_at_Γ_in_cm⁻¹": 160, "highest_vibration_at_Γ_without_the_longitudinal_shift_in_cm⁻¹": 160}, "structure": {"cell": {"a": 5.402}, "sites": [["Cu", "4a", 0, 0, 0], ["Cl", "4c", 0.25, 0.25, 0.25]], "relaxed_in": "r²SCAN0", "starting_structure": "a measured one from the Crystallography Open Database"}, "notes_on_the_results": {"notes": ["Optical vibrations at Γ in cm⁻¹: 160 (×3). Its kinetic energy is 64% Cl and 36% Cu. In a polar crystal these are the transverse frequencies.", "Each element's frequency in cm⁻¹, if one of its atoms moved in every primitive cell, all in step, with the other atoms held, as a root mean square over sites and directions: Cu 96 and Cl 128. That leaves out the forces between an atom and its own copies, the nearest 3.8 Å away, so an atom that moved alone could be far faster. The root mean square of all the frequencies at Γ, with the three acoustic ones as zero, is 113 cm⁻¹."]}, "run_times": {"this_calculation": ["Our DFT code, r²SCAN0 DFPT Γ-point phonons with their ground state (2 atoms, 8×8×8 k-mesh): 45 s on 16 vCPUs (Intel Xeon)."]}}